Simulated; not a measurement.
{"formula": "Al6Ge5", "space_group": "R-3c", "property": "vacancy", "of": {"defect": "Ge vacancy", "site": ["Ge", "18e", 0.3498, 0, 0.25], "charge": 0}, "method": {"name": "r²SCAN supercell, relaxed in a fixed cell", "program": "dft", "known_error": "In 25 pure metals the vacancy's energy was 0.3 eV from the measured one on average and up to 1.1 eV off, and five vacancies other than O's in compounds with a gap were 0.2 to 1.1 eV too low; no alloy or metallic compound was checked, and of magnetic compounds only two oxides, whose O vacancies were 0.3 and 0.9 eV too high."}, "notes": ["It is in a supercell of 66 atoms that repeats every 11.5 Å.", "Only the neutral defect was calculated, though in a crystal with a gap a charged one may cost less.", "An element's sites are numbered in the order in which the structure lists them."], "caution": "Some of these results are doubtful; see the notes after them.", "values": {"formation_energy_with_its_atom_put_in_its_element_eV": 2.08, "the_same_with_no_atom_moved_eV": 2.86, "element_as": "Ge (space group Fd-3m)", "change_of_net_moment_muB": 0.0}, "structure": {"cell": {"a": 11.456, "c": 11.665}, "sites": [["Al", "36f", 0.0763, 0.2388, 0.4091], ["Ge", "12c", 0, 0, 0.1435], ["Ge", "18e", 0.3498, 0, 0.25]], "relaxed_in": "r²SCAN", "starting_structure": "a calculated one from the Materials Project"}, "ground_state": {"method": "r²SCAN", "program": "dft", "energy_above_hull_meV_per_atom": 47, "magnetic_order": "none"}, "notes_on_the_results": {"notes": ["Of the sites that DFT relaxed, the cheapest is Ge2.", "Relaxing moves the nearest atoms: 6 Al by between 0.57 Å inwards and 0.12 Å outwards. The distances that shorten by 0.4 Å or more, to under 3.6 Å, are 3 Al–Al from 4.00 to 2.94 Å, 2 Al–Al from 3.39 to 2.97 Å and 2 Al–Ge from 3.91 to 3.46 Å.", "The crystal's gap in r²SCAN is 0.68 eV, and the vacancy leaves 2.0 empty states in it, about 0.2 eV above the valence band (from −0.7 to 0.6 eV in this cell). Its filled levels lie in the valence band or near it, so any electrons that it frees lie that low, which doesn't rule out a deep donor.", "A learned potential (PET-OMat) gave DFT its first guesses, and found no other low minimum by pushing the atoms around this vacancy. From the undistorted crystal, DFT reached the same energy. Also relaxed: Ge1, 0.72 eV higher (its largest move is Al's 0.36 Å).", "The crystal lies above a mixture that has elemental Ge, so Ge's chemical potential in it may be above the element's, which would raise the energy by as much.", "The remaining notes are on the crystal's structure and ground state.", "At its size, the gap in r²SCAN is typically 20 to 40% too narrow, by our tests, and can be under half the real one."]}, "run_times": {"this_property": ["The learned potential PET-OMat, relaxations of a supercell with a vacancy (65 atoms, 2 defect positions): 61 s on 16 vCPUs (AMD EPYC).", "r²SCAN relaxation in a fixed cell, 9 runs (9 k-points): from 30 s (65 atoms, 5 steps) to 54 s (65 atoms, 8 steps) on 16 vCPUs (AMD EPYC), summing to 6.3 min.", "r²SCAN single point, 14 runs: from 8 s (22 atoms, 144 k-points) to 74 s (65 atoms, 48 k-points) on 16 vCPUs (AMD EPYC), summing to 9.4 min.", "r²SCAN single point (22 atoms, 27 k-points): 9 s on 4 vCPUs (AMD EPYC).", "Together these used 4.5 vCPU-hours.", "Its runs, timed or not, include those on the perfect crystal, but not any shared ones behind its element's energy."]}}